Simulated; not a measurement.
{"formula": "AgGaS2", "space_group": "I-42d", "property": "core-level shift in X-ray photoemission", "of": {"line": "Ga 2p", "reference": "gallium, in space group 64"}, "method": {"name": "r²SCAN without spin–orbit coupling, with a core electron taken out of one atom in a supercell of 64 atoms, and the valence electrons relaxed (ΔSCF). Our own script subtracts the reference crystal's result", "program": "VASP 6.6.1, with our DFT code and pydefect 0.10.1 for a charged supercell's images", "known_error": "In our tests on 31 lines of mostly covalent crystals with a gap and no oxygen or halogen, it missed the measured shifts by 0.3 eV on average, usually too high, and by about 0.9 in diamond, AlN and ZnS, while in ionic oxides most shifts were about 1 eV too high."}, "notes": ["The hole leaves the supercell charged. The screening part includes a correction of +0.30 eV for its periodic images, with the electrons' permittivity of 6.0 to 6.3 that our DFT code gives in r²SCAN.", "Counted from the valence band's top, as the known error's measurements of such crystals are too, a shift tells as much of that top as of the atom's charge. Counted from the Fermi level, as most spectra are, the line would lie higher by up to that top's real distance from the conduction band. The top is r²SCAN's, whose error differs between kinds of state, so a small shift between two crystals with unlike tops may be the functional's.", "A positive shift is a higher binding energy than the reference's. The initial-state part is from the level's depth in the ground state, and the screening part is positive where the hole is screened less well than in the reference. Satellites, vibrations and surfaces are left out.", "The level's depth is from the crystal's own cell, and the screening part from two runs of the supercell with the same settings, with the hole and without. There the hole's atom is a species of its own, and the others may have softer PAW files.", "The reference was calculated at its measured structure.", "The remaining notes are on the crystal's structure and ground state.", "r²SCAN puts Cu's and Ag's filled d levels too high, so such a compound's gap is typically 0.6 to 1.1 eV too narrow, and can close."], "structure": {"cell": {"a": 5.756, "c": 10.391}, "sites": [["Ag", "4a", 0, 0, 0], ["Ga", "4b", 0, 0, 0.5], ["S", "8d", 0.2893, 0.25, 0.125]], "relaxed_in": "r²SCAN", "starting_structure": "a measured one from the Crystallography Open Database"}, "values": {"binding_energy_from_the_valence_band_top_eV": 1116.95, "binding_energy_shift_eV": 0.55, "initial_state_part_eV": -0.48, "screening_part_eV": 1.03, "counted_from": "the valence band's top", "reference_counted_from": "the Fermi level"}, "ground_state": {"method": "r²SCAN", "program": "our DFT code", "energy_above_hull_meV_per_atom": 0, "magnetic_order": "none"}, "run_times": {"this_property": ["Our DFT code, r²SCAN DFPT permittivity and Born charges with their ground state (8 atoms, 5×5×5 k-mesh, further k-points of its own for the field's response): 25 s on 16 vCPUs (AMD EPYC).", "pydefect, image-charge correction: 2 s on 4 vCPUs (AMD EPYC).", "Its runs, timed or not, include those on its reference."]}}